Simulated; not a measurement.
{"formula": "Y3Rh2Sn", "space_group": "P4/mmm", "property": "orbital make-up of the electronic states", "method": {"name": "r²SCAN, with Löwdin's projections of the states", "program": "our DFT code", "known_error": "In our tests on 61 crystals, our DFT code and VASP agreed within 0.05 eV on a centre and 1 point on a share nine times in ten, but another choice of orbitals often changes a share by 10 to 60% of itself, and typically moves a centre by 0.1 eV, or by 0.3 for an early metal's d and 0.7 for a metal's p."}, "notes": ["Our DFT code projects the states on free atoms' orbitals, made orthogonal by Löwdin's method, and our own script averages over energy, so counts and shares are approximate.", "A shell's centre is the mean energy of the middle 80% of its filled states, over all its element's atoms, and its marks are the means around their 10% and 90% points. Its count includes its share of the bonds, so a formally empty shell has one too.", "Energies are from the Fermi level, and states are counted down to −12 eV, or −17 for Y 4d, Sn 5s and Sn 5p. A shell may have gaps between its marks, so its centre is a mean and needn't be a level. Weight in a distant band can pull a mark far out, and the centre too.", "Densities of states are of both spins, and are converged to about 5%, except beside narrow peaks and in dips. Those at the Fermi level are averaged over about 0.1 eV, so beside a steep edge they take in its tail.", "The rest of the states lies in shells that aren't named, such as most elements' outer s, or in no orbital, as between the atoms. Most metals' empty p shells aren't projected on, so their neighbours' counts and shares take in part of that weight.", "The d shell of Y is wide enough to take in part of the neighbours' states, so its weight in the filled states and at the Fermi level can be too high.", "These states are calculated without spin–orbit coupling, which would split Sn 5p."], "values": {"filled_shells": {"Y 4d": {"electrons_per_atom": 2.0, "centre_eV": -2.5, "lower_mark_eV": -4.4, "upper_mark_eV": -0.7}, "Rh 4d": {"electrons_per_atom": 8.4, "centre_eV": -2.51, "lower_mark_eV": -3.5, "upper_mark_eV": -1.5}, "Sn 5s": {"electrons_per_atom": 1.4, "centre_eV": -7.65, "lower_mark_eV": -9.4, "upper_mark_eV": -3.6}, "Sn 5p": {"electrons_per_atom": 2.9, "centre_eV": -2.66, "lower_mark_eV": -5.5, "upper_mark_eV": -0.8}}, "states_at_the_fermi_level_per_eV_per_atom": 0.43, "mean_states_per_eV_per_atom_in_ranges_from_the_fermi_level": {"−1.5 to 0 eV": 0.48, "−0.3 to 0 eV": 0.32, "0 to 0.3 eV": 0.58, "0 to 1.5 eV": 0.74}, "shares_at_the_fermi_level_percent": {"Y 4d": 48, "Rh 4d": 26, "Sn 5p": 11, "Sn 5s": 1, "the rest": 13}, "states_at_the_fermi_level_per_eV_per_atom_of_its_element": {"Y 4d": 0.42, "Rh 4d": 0.34, "Sn 5s": 0.037, "Sn 5p": 0.29}}, "structure": {"cell": {"a": 3.406, "c": 11.471}, "sites": [["Y", "1a", 0, 0, 0], ["Y", "2g", 0, 0, 0.3008], ["Rh", "2h", 0.5, 0.5, 0.1534], ["Sn", "1d", 0.5, 0.5, 0.5]], "relaxed_in": "r²SCAN", "starting_structure": "a calculated one from the Alexandria database"}, "ground_state": {"method": "r²SCAN", "program": "our DFT code", "energy_above_hull_meV_per_atom": 73, "magnetic_order": "none"}, "notes_on_the_results": {"notes": ["Within 1.5 eV of the Fermi level the density of states, per eV and atom and averaged over about 0.1 eV, is highest (1.03) at the upper end of that range. Within 1.5 eV of the Fermi level it is lowest (0.30) at −0.15 eV."]}, "run_times": {"this_property": ["Our DFT code, r²SCAN single point with density of states (6 atoms, 300 k-points, 2,166-point k-mesh for the density of states): 32 s on 4 vCPUs (AMD EPYC)."]}}